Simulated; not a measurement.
{"formula": "YbB2", "space_group": "P6/mmm", "property": "surface energy and work function", "of": {"face": "(1 0 -1 0)", "termination": "half a plane of Yb, with B at 0.93 Å beneath it as cut"}, "method": {"name": "r²SCAN on a slab", "program": "dft", "known_error": "In our r²SCAN tests on four faces of Fe and Ni, work functions were 0.25 to 1.0 eV too low, and Fe's mean surface energy matched measurement; other magnets' are untested."}, "notes": ["The slab was started in the crystal's magnetic order, and no other was tried at the face.", "Its f electrons can settle in other orbitals than the crystal's, which isn't checked directly. In our tests that moved a metal's surface energy by about 0.1 J/m², and made an oxide's far too high.", "The surface stress is rough: in our test on one face of a metal, it went from 0.8 to 1.9 N/m with the mesh and the thickness.", "The moments are sizes, for each element's outermost atoms, however deep those lie. Each is within a sphere whose radius is about 0.4 of its atom's shortest bond, so a change in that bond at the face changes the value by that alone.", "The cut leaves half of one plane on each side, and a face that ends in a whole plane can have very different values.", "The cut breaks 48.5 Yb–B (2.67 Å), 16.2 Yb–Yb (3.24 Å) and 8.1 B–B (1.87 Å) bonds per nm², for the two new faces together.", "The slab is bare and stoichiometric. A learned potential (PET-OMat) chose its cut and starting positions, from which r²SCAN relaxed it. A reconstruction may have been missed, and no other thickness was tried.", "The values leave out spin–orbit coupling.", "The remaining notes are on the crystal's structure and ground state.", "r²SCAN binds trivalent Yb too weakly, by about 0.6 eV for each Yb atom beyond its usual error, and divalent YbCl₂ by 0.4, in our tests against measurement. It also puts Yb's filled 4f levels too high, which narrows the gap of a compound of divalent Yb or closes it."], "caution": "Some of these results are doubtful; see the notes after them.", "structure": {"cell": {"a": 3.237, "c": 3.822}, "sites": [["Yb", "1a", 0, 0, 0], ["B", "2d", "1/3", "2/3", 0.5]], "relaxed_in": "r²SCAN", "starting_structure": "a measured one from the Crystallography Open Database", "slab": {"atoms": 24, "thickness_A": 11.2, "surface_cell": {"a": 3.24, "b": 7.64, "gamma": 90.0}}}, "values": {"surface_energy_J_per_m2": 2.21, "work_function_eV": 2.76, "tensile_surface_stress_averaged_over_directions_N_per_m": 1.2, "outer_atoms_move_out_from_slab_middle_A": {"Yb": 0.07}, "moment_within_spheres_of_topmost_atoms_μB": {"Yb": 0.21}, "their_moment_within_spheres_in_the_crystal_μB": {"Yb": 0.39}}, "ground_state": {"method": "r²SCAN", "program": "dft", "energy_above_hull_meV_per_atom": 16, "magnetic_order": "antiferromagnetic", "kind_of_order_is_decided_in_this_method": false}, "notes_on_the_results": {"notes": ["Those differ slightly, which adds to the error of any difference between the runs, and can by itself fail a check.", "The remaining notes are on the crystal's structure and ground state.", "The magnetic order is undecided, since the lowest states are too close to rank with confidence. DFT often gives a metal weak moments that the real one lacks, so this one's may not be real.", "Spin–orbit coupling takes the ground state's density of states at the Fermi level from 1.57 to 2.02 per eV per atom. So large a change may come from a sharp peak, and is then unreliable.", "Spin–orbit coupling takes the ground state's largest spin moment from 0.38 to 0.20 μB."]}, "run_times": {"this_property": ["The learned potential PET-OMat, first guess at the structure, which DFT may not use (6 atoms): 8 s on 4 vCPUs (AMD EPYC).", "The learned potential PET-OMat, screening and relaxations of candidate slabs, 3 runs (at most 96 atoms): from 22 s (1 face) to 99 s (12 faces) on 16 vCPUs (AMD EPYC), summing to 2.4 min.", "r²SCAN relaxation in a fixed cell, 3 runs (spin-polarised, cell with vacuum): from 73 s (24 atoms, 60 k-points, 5 steps) to 6.9 min (36 atoms, 48 k-points, 5 steps) on 16 vCPUs (Intel Xeon), summing to 11 min.", "r²SCAN single point, 4 runs (spin-polarised): from 54 s (6 atoms, 2,871 k-points) to 8.5 min (36 atoms, 85 k-points, cell with vacuum) on 16 vCPUs (Intel Xeon), summing to 14 min.", "r²SCAN relaxation in a fixed cell, with its SCF unconverged, 2 runs (spin-polarised, cell with vacuum): 3.5 min (12 atoms, 120 k-points) and 19 min (18 atoms, 84 k-points, 3 steps) on 16 vCPUs (Intel Xeon).", "r²SCAN relaxation in a fixed cell, 2 runs (spin-polarised, cell with vacuum): 22 min (18 atoms, 84 k-points, 4 steps) and 22 min (12 atoms, 120 k-points, 5 steps) on 16 vCPUs (Intel Xeon).", "r²SCAN single point, 6 runs (spin-polarised): from 68 s (6 atoms, 2,890 k-points) to 22 min (18 atoms, 170 k-points, cell with vacuum) on 16 vCPUs (Intel Xeon), summing to 44 min.", "Together these used 37 vCPU-hours.", "These runs were for 5 cuts of its faces together."]}}